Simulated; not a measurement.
{"formula": "Na3Li(CO3)2", "space_group": "C2/m", "property": "band gap", "method": {"name": "HSE06, without phonons or spin–orbit coupling, but for the values that name the coupling", "program": "dft"}, "notes": ["Coordinates of k are in the reciprocal axes of the conventional cell."], "values": {"band_gap_eV": 6.29, "gap_type": "indirect", "valence_top_at": "zone-boundary point k = (0, 0, 0.5)", "conduction_bottom_at": "Γ", "least_direct_gap_eV": 6.33, "least_direct_gap_at": "Γ", "band_gap_with_spin_orbit_eV": 6.29}, "structure": {"cell": {"a": 8.7, "b": 5.09, "c": 5.774, "beta": 102.32}, "sites": [["Na", "2a", 0, 0, 0], ["Na", "4i", 0.333, 0, 0.2664], ["Li", "2c", 0, 0, 0.5], ["C", "4i", 0.3358, 0, 0.7341], ["O", "4i", 0.2075, 0, 0.8113], ["O", "8j", 0.0998, 0.2814, 0.3057]], "relaxed_in": "r²SCAN", "starting_structure": "a calculated one, made by putting other elements into a structure from the Materials Project or the Crystallography Open Database and relaxing it with the learned potential PET-OMat"}, "ground_state": {"method": "r²SCAN", "program": "dft", "energy_above_hull_meV_per_atom": 19, "band_gap_eV": 5.1, "magnetic_order": "none"}, "notes_on_the_results": {"notes": ["Spin–orbit coupling doesn't change the gap in r²SCAN on this structure, and so is taken not to change HSE06's."], "on_the_method": {"known_error": "In our tests on 19 crystals other than halides to which it gave over 6 eV, HSE06 missed the measured gap, mostly an edge of absorption, by 0.65 eV on average, and was usually too narrow."}}, "run_times": {"this_property": ["HSE06 single point with band energies (12 atoms, 48 k-points, bands at 3 k-points): 12 s on 16 vCPUs (Intel Xeon).", "r²SCAN+SOC single point with band energies (12 atoms, 72 k-points, with a search for the band edges over many further k-points): 15 s on 16 vCPUs (Intel Xeon).", "Together these used 7.2 vCPU-minutes.", "Of these, the runs added for a study of the band edges with spin–orbit coupling (methods run: r²SCAN+SOC) used 4.0 vCPU-minutes.", "A calculation may also rest on runs that weren't added for it."]}}